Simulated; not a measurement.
{"formula": "HoAl3(BO3)4", "space_group": "R32", "property": "point defect", "of": {"defect": "Al on Ho's site"}, "method": {"name": "DD-RSH-CAM supercell at one k-point, with the atoms held where r²SCAN left them after a search in PBEsol, and corrected for its size", "program": "VASP 6.6.1, with our DFT code for the band gap and the permittivities, and pydefect 0.10.1 for the correction"}, "notes": ["Charges from +2 to −2 were calculated, in a supercell of 120 atoms whose images lie 11.0 Å apart. There, at one mean-value k-point, away from Γ, VASP relaxed 15 defect structures with PBEsol, and then, with r²SCAN, the best at each charge that the defect held. A relaxation stops, often at its first step in the second functional, once it is predicted to gain under 4 meV more in the first or 8 meV in the second, and that gain is counted. One that runs out of steps may have up to 50 meV left. The size correction (after Kumagai and Oba) uses a static permittivity of 9.7 to 11.0 by axis.", "An electron that might trap itself beside it wasn't sought.", "The remaining notes are on the crystal's structure and ground state.", "Ho is calculated as trivalent, with its 4f electrons held in the core, so their moment and levels are left out. Its PAW file is pslibrary's, regenerated with an added f projector that was set by agreement with VASP.", "The gap in r²SCAN is usually too narrow, but the 4f levels that are left out, above all Pr's and Tb's, can really lie inside a wide gap, and make the real one narrower still."], "caution": "Some of these results are doubtful; see the notes after them.", "structure": {"cell": {"a": 9.276, "c": 7.208}, "sites": [["Ho", "3a", 0, 0, 0], ["Al", "9d", 0.5556, 0, 0], ["B", "3b", 0, 0, 0.5], ["B", "9e", 0.4433, 0, 0.5], ["O", "9e", 0.5916, 0, 0.5], ["O", "9e", 0.8512, 0, 0.5], ["O", "18f", 0.033, 0.2164, 0.1872]], "relaxed_in": "r²SCAN", "starting_structure": "a measured one from the Crystallography Open Database"}, "values": {"stable_charges": null, "transition_levels": null}, "ground_state": {"method": "r²SCAN", "program": "our DFT code", "energy_above_hull_meV_per_atom": 0, "magnetic_order_without_4f_moments": "none"}, "notes_on_the_results": {"notes": ["VASP then ran DD-RSH-CAM on four of the defect's structures and on the perfect cell, with the atoms held. Those are the states that were stable in r²SCAN or might become so, and the hybrid hasn't tested any other charge. The valence-band top is the perfect cell's highest level, moved by r²SCAN's step from its k-point to the true top, and the gap of 9.7 eV is DD-RSH-CAM's by our DFT code. The 4f electrons of Ho are held in the core, so any band edge, level or trapping that they would bring is left out. DD-RSH-CAM's share of exact exchange falls from 100% at short range to 32% at long range, which is the inverse of the crystal's electronic permittivity, and is half way between at 0.3 Å.", "Its levels in DD-RSH-CAM aren't settled, since not every run finished soundly.", "Counting from the valence-band top, the study from r²SCAN's energies, in HSE06's gap of 7.5 eV, has (+1/0) at 1.07 eV; (0/−1) at 6.09 eV; (−1/−2) at 6.74 eV. That puts (+1/0) 6.46 eV, (0/−1) 1.43 eV and (−1/−2) 0.79 eV below HSE06's conduction-band bottom. That study's energy at a charge of +1 isn't plain r²SCAN's, whose self-interaction tends to spread a carrier. The trapped hole's energy is taken from its orbital, as calculated in the same structure without that carrier. Not all of that study's levels are settled.", "These further numbers aren't settled. By DD-RSH-CAM's own states, at 0, −1 and −2, (0/−1) lies 2.69 eV below the conduction-band bottom, and (−1/−2) lies 2.06 eV below the conduction-band bottom."], "on_the_method": {"known_error": "This sort of defect wasn't checked systematically, but donors' levels deeper than 0.1 eV were 0.4 eV from measured ones on average, and anion vacancies' 0.2 eV."}}, "run_times": {"this_property": ["Our DFT code, r²SCAN DFPT permittivity and Born charges with their ground state (20 atoms, 4×4×4 k-mesh): 79 s on 16 vCPUs (Intel Xeon).", "Our DFT code, RPA@r²SCAN dielectric matrix at one q-point with its ground state (20 atoms, 4 k-points, 747 empty bands, 150 eV screening cutoff): 30 s on 16 vCPUs (Intel Xeon).", "Our DFT code, DD-RSH-CAM single point (20 atoms, 28 k-points): 35 s on 16 vCPUs (Intel Xeon).", "Our DFT code, DD-RSH-CAM's screened stand-in single point with band energies (20 atoms, 28 k-points, bands at 4 k-points): 86 s on 16 vCPUs (Intel Xeon).", "Our DFT code, r²SCAN single point (20 atoms, 4×4×4 k-mesh): 17 s on 4 vCPUs (Intel Xeon).", "Our DFT code, HSE06 single point with band energies (20 atoms, 28 k-points, bands at 4 k-points): 47 s on 16 vCPUs (Intel Xeon).", "Our DFT code, r²SCAN single point with band energies (20 atoms, 100 k-points, bands at 4 k-points): 16 s on 4 vCPUs (Intel Xeon).", "Our DFT code, r²SCAN DFPT Γ-point phonons, permittivity and Born charges with their ground state (20 atoms, 4×4×4 k-mesh): 4.5 min on 16 vCPUs (AMD EPYC).", "pydefect, finite-size charge corrections, 22 runs: 2 to 4 s each on 4 vCPUs, summing to 53 s.", "Its runs, timed or not, include those on the perfect crystal, and the semilocal search for the defect's structures."]}}